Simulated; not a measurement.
{"formula": "LaPd2Ga3", "space_group": "P6/mmm", "property": "surface energy and work function", "of": {"face": "(1 0 -1 1)", "terminations": ["LaGa2, with Pd at 1.06 Å beneath it as cut", "Pd, with Ga at 0.53 Å beneath it as cut"]}, "method": {"name": "r²SCAN on a slab", "program": "dft", "known_error": "In our r²SCAN tests, work functions were 0.2 eV too low on average and up to 0.7 (37 faces of 16 crystals), and five elements' mean surface energies within 21% of measurement; compounds' are untested."}, "notes": ["The surface stress is rough: in our test on one face of a metal, it went from 0.8 to 1.9 N/m with the mesh and the thickness.", "The slab's two sides differ, so its energy and stress are their means, and any pair of numbers is in the order of the terminations.", "The slab is bare and stoichiometric. A learned potential (PET-OMat) chose its cut and starting positions, from which r²SCAN relaxed it, with its middle held. A reconstruction may have been missed, and no other thickness was tried."], "values": {"mean_surface_energy_J_per_m2": 1.33, "work_function_eV": [3.43, 4.3], "mean_tensile_surface_stress_averaged_over_directions_N_per_m": 1.4, "outer_atoms_move_out_from_slab_middle_A": [{"La": -0.11, "Ga": -0.01}, {"Pd": -0.21}]}, "structure": {"cell": {"a": 5.434, "c": 4.301}, "sites": [["La", "1a", 0, 0, 0], ["Pd", "2c", "1/3", "2/3", 0], ["Ga", "3g", 0.5, 0, 0.5]], "relaxed_in": "r²SCAN", "starting_structure": "a measured one from the Crystallography Open Database", "slab": {"atoms": 30, "thickness_A": 15.9, "surface_cell": {"a": 5.43, "b": 6.93, "gamma": 66.9}}}, "ground_state": {"method": "r²SCAN", "program": "dft", "energy_above_hull_meV_per_atom": 20, "magnetic_order": "none"}, "notes_on_the_results": {"notes": ["The cut breaks 17.3 La–Ga (3.47 Å), 17.3 Pd–Ga (2.66 Å), 8.7 La–Pd (3.14 Å), 5.8 Ga–Ga (2.72 Å) and 2.9 Pd–Pd (3.14 Å) bonds per nm², for the two new faces together.", "Another cut of this face gives 1.32 J/m², as the mean of its two sides.", "Another cut of this face gives 1.29 J/m²."]}, "run_times": {"this_property": ["The learned potential PET-OMat, first guess at the structure, which DFT may not use (6 atoms): 9 s on 4 vCPUs (AMD EPYC).", "The learned potential PET-OMat, screening and relaxations of candidate slabs, 3 runs (at most 112 atoms): from 31 s (1 face) to 2.2 min (12 faces) on 16 vCPUs (Intel Xeon), summing to 3.4 min.", "r²SCAN relaxation in a fixed cell, 6 runs (cell with vacuum): from 24 s (24 atoms, 49 k-points, 5 steps) to 4.7 min (60 atoms, 24 k-points, 5 steps) on 16 vCPUs (AMD EPYC), summing to 13 min.", "r²SCAN single point, 8 runs: from 19 s (24 atoms, 100 k-points, cell with vacuum) to 6.5 min (60 atoms, 48 k-points, cell with vacuum) on 16 vCPUs (AMD EPYC), summing to 16 min.", "r²SCAN single point, 3 runs (6 atoms): from 19 s (1,600 k-points) to 55 s (2,100 k-points) on 4 vCPUs (AMD EPYC), summing to 2.1 min.", "Together these used 8.8 vCPU-hours.", "These runs were for 6 cuts of its faces together."]}}